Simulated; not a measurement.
{"subject": "Diffusion of one Sb adatom on monolayer 1T-HfS₂", "series": ["Adatoms on monolayer 1T-HfS₂, in which the adatom changes", "Sb adatoms on free-standing monolayers, in which the monolayer changes"], "substrate": "The cell has Hf₁₆S₃₂ and one adatom, in 14.53 × 14.53 Å at 60°, and is 18.4 Å high. The sheet is free-standing, with no atom held, and its unstrained r²SCAN+rVV10 lattice constant is 3.634 Å. The clean slab was relaxed in each semilocal method, also from one random shake, which found nothing lower by over 0.02 eV.", "method": {"r²SCAN+rVV10": "Plane-wave PAW in the DFT code, with a cutoff of 450 eV (the middle of a smooth one), 2 × 2 k-points centred on Γ, Gaussian smearing of 0.01 eV extrapolated to zero, and a dipole correction. Spin is collinear, with a free moment. Each site and saddle is converged to 0.03 eV/Å on DFT's own forces, and each saddle's DFT curvature along its path is negative or nearly zero, unless a doubt says otherwise. Forces had an SCF tolerance of 1e-6 eV an atom, which is looser than the default. Each energy had the default, and the program's search for lower electronic states.", "rev-vdW-DF2": "Converged in the same way at its own lattice constant (-0.1%), with a cutoff of 420 eV. Its points began at r²SCAN+rVV10's, and it had no search of its own for other sites or paths.", "PBEsol": "Converged in the same way at its own lattice constant (-1.0%), with a cutoff of 420 eV. r²SCAN+rVV10's points didn't give its barriers, so it had a search of its own, from those paths.", "HSE06+D3(BJ)": "Single points on r²SCAN+rVV10's structures, at 420 eV, with the search for lower electronic states. D3 has its published weights, under which its coefficients can jump along a path, so the barriers are HSE06's without it. Only each route's highest saddle was repeated.", "search": "The learned potential PET-MAD-S v1.6.0 and then PET-OMat-S v1.0.0, corrected to this case's 29 r²SCAN+rVV10 points, proposed the structures. From 8 unlike places it found 2 sites and traced 3 paths between sites. Exchange with the surface's atoms isn't covered. Every energy here is DFT's, but which sites a saddle joins, and the stability of each point in other directions, rest on that corrected potential.", "left_out": "The energies have no zero-point or thermal part, and no spin–orbit coupling. The cell is neutral, and the surface has no defects but those named."}, "known_errors": ["Against 87 measured barriers on flat faces, mostly of metals, r²SCAN+rVV10's median error is 26% (0.08 eV), more often too high than too low, which misses our mark of 20%. Between cases that share an adatom or a substrate and differ by over 0.1 eV, it has the right order in 169 of 186 pairs, with a mean error of 47% of the mean difference. The measurements have errors too, and those of different laboratories sometimes differ severalfold. Only 9 of them aren't on metals (Ge(001), Si(001), TiO2(110), graphene), and there the median error is 31% (0.09 eV), or 26% in PBEsol.", "Against 26 measured adsorption energies of metal atoms, nearly all on metals, r²SCAN+rVV10's median error is 26% (0.53 eV; always guessing the measured median gives 15%), and it binds too strongly in 21. That misses our mark of 10%.", "A harder search from other starts, begun on another potential, was made for 10 random cases of this sort. It changed 1 of 8 barriers by over 0.03 eV (+0.03 eV), and 1 more had a value in only one of the searches. Rearranged structures are only met by chance, and it met one over 0.1 eV below the usual search's lowest in none of those cases. In one its lowest site was 0.4 eV (15%) higher.", "In 5 random cases on sheets, a wider cell changed barriers by a mean of 0.01 eV (2% of their mean size) and at most 0.02 eV, and adsorption energies by a mean of 0.03 eV (1% of their mean size) and at most 0.08 eV. In 1 case the larger cell gave no barrier."], "meanings": "An adsorption energy is from the clean slab and the free atom, and is negative where the atom binds. A barrier for hopping is the highest saddle on the lowest route that was found from the adatom's lowest site to a copy of it, less that site's energy. A structure counts as rearranged, and not as a site, if an atom of the slab has left its place, or if the adatom lies over 2 Å below where it would touch the slab from above (by covalent radii).", "doubts": ["Some of these results are doubtful; see the notes after them."], "energies_eV": {"barrier for hopping, in the easiest direction": {"r²SCAN+rVV10": 0.215, "rev-vdW-DF2": 0.194, "PBEsol": 0.359, "HSE06": 0.286}, "adsorption energy": {"r²SCAN+rVV10": -0.48, "rev-vdW-DF2": -0.783, "PBEsol": -1.015, "HSE06+D3(BJ)": -0.736}}, "agreement_between_methods": ["The barrier for hopping spans 0.165 eV among these 4 methods, or 63% of their mean size.", "The adsorption energy spans 0.535 eV among these 4 methods, or 71% of their mean size.", "They agree on the sign of each energy that more than one of them gives."], "rates_per_second": {"about": "At 25, 100, 250 and 400 °C, for crossing one copy of that saddle from the site that its barrier counts from, by transition-state theory with no tunnelling or recrossing. The prefactors haven't been checked against measurements, and an error of 0.1 eV in a barrier changes a rate 49-fold at 25 °C and 5.6-fold at 400 °C.", "hopping, in the easiest direction": {"prefactor": "6.2e12, 7.8e12, 1.1e13, 1.4e13 (assumed to be kT/h, so these rates may be tenfold off or more)", "r²SCAN+rVV10": "1.4e9, 9.7e9, 9.3e10, 3.4e11", "rev-vdW-DF2": "3.3e9, 1.9e10, 1.5e11, 4.9e11", "PBEsol": "5.3e6, 1.1e8, 3.8e9, 2.9e10", "HSE06": "9.1e7, 1.1e9, 1.9e10, 1.0e11", "fastest_over_slowest": "6.2e2, 1.7e2, 39, 17"}}, "routes_in_r²SCAN+rVV10": {"barrier for hopping, in the easiest direction": "Routes of this height span the whole plane. On the corrected potential one of them has 3 moves, of 1.4, 1.3 and 1.4 Å, and advances by (1.8, -3.1) Å."}, "sites_and_saddles_in_r²SCAN+rVV10": {"lowest site": {"place": "0.2 Å from a bond's middle", "nearest_neighbours_A": "1 S at 2.43, 1 Hf at 3.02", "height_over_the_clean_slab's_outermost_atom_A": 1.94, "most_displaced_atom_of_the_slab": "Hf, by 0.47 Å", "adatom's_Bader_charge_e": 0.35, "adatom's_Hirshfeld_moment_muB": 0.83, "cell's_moment_muB": 1.0, "highest_filled_and_lowest_empty_level_at_the_sampled_k_points_from_the_vacuum_eV": {"r²SCAN+rVV10": [-5.52, -4.81], "HSE06+D3(BJ)": [-5.69, -4.63]}, "atoms_around_the_adatom_A": "Sb 0.00 0.00 0.00; S -1.35 0.78 -1.86; Hf 0.71 -0.41 -2.91; S 0.71 -2.71 -1.83; S 2.70 0.74 -1.83; S -2.94 -2.50 -1.94; S 0.70 3.80 -1.94"}, "saddle of the hop": {"energy_over_the_lowest_site_eV": 0.215, "place": "a bond's middle", "nearest_neighbours_A": "1 S at 2.43, 2 S at 3.53, 1 Hf at 3.60", "height_over_the_clean_slab's_outermost_atom_A": 2.14, "most_displaced_atom_of_the_slab": "Hf, by 0.15 Å", "adatom's_Bader_charge_e": 0.49, "adatom's_Hirshfeld_moment_muB": 1.38, "cell's_moment_muB": 1.5, "highest_filled_and_lowest_empty_level_at_the_sampled_k_points_from_the_vacuum_eV": {"HSE06+D3(BJ)": [-4.79, -4.62]}, "adatom's_rough_share_of_the_motion_along_the_path": 0.37, "atoms_around_the_adatom_A": "Sb 0.00 0.00 0.00; S -1.01 0.58 -2.13; S 0.91 -2.69 -2.10; S 2.79 0.56 -2.10; Hf 0.95 -0.55 -3.43; S -2.72 -2.61 -2.14; S 0.91 3.66 -2.14"}, "other site 1": {"energy_over_the_lowest_site_eV": 0.132, "place": "the site above S", "nearest_neighbours_A": "1 S at 2.43", "height_over_the_clean_slab's_outermost_atom_A": 2.35, "most_displaced_atom_of_the_slab": "Hf, by 0.15 Å", "adatom's_Bader_charge_e": 0.55, "adatom's_Hirshfeld_moment_muB": 1.74, "cell's_moment_muB": 1.5, "atoms_around_the_adatom_A": "Sb 0.00 0.00 0.00; S 0.01 0.00 -2.43; S -3.60 -0.01 -2.37; S -1.80 -3.11 -2.37; S -1.79 3.13 -2.37; S 1.81 -3.11 -2.37; S 1.80 3.13 -2.37; S 3.61 -0.01 -2.37"}}, "in_the_other_searches": {"PBEsol": {"lowest site": {"place": "0.7 Å from the site above Hf", "nearest_neighbours_A": "2 S at 2.48, 1 Hf at 3.06", "size_of_the_adatom's_moment_muB": 0.0}, "saddle of the easiest hop": {"place": "0.8 Å from the site above S", "nearest_neighbours_A": "1 S at 2.43", "size_of_the_adatom's_moment_muB": 1.6}}}, "clean_surface": {"band_edges_on_a_Γ_centred_3x3_mesh_from_the_vacuum_eV": {"r²SCAN+rVV10": [-6.71, -5.08], "HSE06+D3(BJ)": [-7.02, -4.89]}, "the_same_at_the_k_points_of_the_adatom's_runs,_which_can_miss_the_edges": {"r²SCAN+rVV10": [-6.71, -5.08], "HSE06+D3(BJ)": [-7.02, -4.89]}}, "free_atom": {"moment_muB": {"r²SCAN+rVV10": 3.0, "rev-vdW-DF2": 3.0, "PBEsol": 3.0, "HSE06+D3(BJ)": 3.0}}, "notes_on_the_results": {"doubts": ["In r²SCAN+rVV10 the saddle of the hop and other site 1 have partly filled or nearly touching levels, so the energy and moment there may depend on the cell and the k-mesh, and no polaron was sought.", "In PBEsol the spin differs between a site and its saddle. The barrier assumes that it changes freely, and a crossing of the two states elsewhere on the path could lie higher."]}, "run_times": ["r²SCAN+rVV10 scan of a sheet's lattice constant in the DFT code (3 atoms): 15 s on 8 vCPUs (AMD EPYC).", "r²SCAN+rVV10 relaxation of a clean slab (48 atoms): 100 s on 16 vCPUs (AMD EPYC).", "search for sites and paths on the learned potential PET-MAD-S v1.6.0 (49 atoms): 65 s on 8 vCPUs (Intel Xeon).", "r²SCAN+rVV10 single points that steer the search in the DFT code, 7 runs (49 atoms): 13 to 25 s each on one H100.", "search for sites and paths on the learned potential PET-OMat-S v1.0.0, corrected to the DFT points so far, 7 runs (49 atoms): 103 to 188 s each on 8 vCPUs (AMD EPYC, Intel Xeon).", "r²SCAN+rVV10 points that settle a minimum, and its search for lower states, in the DFT code, 2 runs (49 atoms): 33 to 34 s each on one H100.", "r²SCAN+rVV10 points that settle a saddle, and its search for lower states, in the DFT code, 2 runs (49 atoms): 51 to 53 s each on one H100.", "r²SCAN+rVV10 single point of a clean slab, with the search for lower states, in the DFT code (48 atoms): 96 s on 16 vCPUs (AMD EPYC).", "r²SCAN+rVV10 states of a free atom in the DFT code (1 atoms): 40 s on 8 vCPUs (AMD EPYC).", "r²SCAN+rVV10 single point of a clean slab, for its band edges, in the DFT code (48 atoms): 9 s on one H200.", "rev-vdW-DF2 scan of a sheet's lattice constant in the DFT code (3 atoms): 22 s on 8 vCPUs (AMD EPYC).", "rev-vdW-DF2 relaxation of a clean slab, 2 runs (48 atoms): 21 to 74 s each on 16 vCPUs (AMD EPYC).", "rev-vdW-DF2 single point of a clean slab, with the search for lower states, in the DFT code (48 atoms): 48 s on 16 vCPUs (AMD EPYC).", "rev-vdW-DF2 states of a free atom in the DFT code (1 atoms): 35 s on 8 vCPUs (Intel Xeon).", "rev-vdW-DF2 points that settle a minimum, and its search for lower states, in the DFT code, 3 runs (49 atoms): 26 to 37 s each on one H100.", "rev-vdW-DF2 points that settle a saddle, and its search for lower states, in the DFT code, 2 runs (49 atoms): 52 to 95 s each on one H100.", "PBEsol scan of a sheet's lattice constant in the DFT code (3 atoms): 12 s on 8 vCPUs (AMD EPYC).", "PBEsol relaxation of a clean slab, 2 runs (48 atoms): 11 to 49 s each on 16 vCPUs (AMD EPYC).", "PBEsol single point of a clean slab, with the search for lower states, in the DFT code (48 atoms): 43 s on 16 vCPUs (AMD EPYC).", "PBEsol states of a free atom in the DFT code (1 atoms): 12 s on 8 vCPUs (AMD EPYC).", "PBEsol points that settle a minimum, and its search for lower states, in the DFT code, 3 runs (49 atoms): 27 to 47 s each on one H100.", "PBEsol points that settle a saddle, and its search for lower states, in the DFT code, 5 runs (49 atoms): 33 to 89 s each on one H100.", "PBEsol single points that steer the search in the DFT code, 2 runs (49 atoms): 13 s each on one H100.", "HSE06+D3(BJ) single point of a clean slab, with the search for lower states, in the DFT code (48 atoms): 32 s on one H200.", "HSE06+D3(BJ) states of a free atom in the DFT code (1 atoms): 36 s on 8 vCPUs (Intel Xeon).", "HSE06+D3(BJ) single point of a clean slab, for its band edges, in the DFT code (48 atoms): 13 s on one H200.", "HSE06+D3(BJ) single points, with the search for lower states, in the DFT code (49 atoms): 54 s on one H100."]}